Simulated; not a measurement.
{"formula": "La4RhIr2", "space_group": "C2/m", "property": "orbital make-up of the electronic states", "method": {"name": "r²SCAN, with Löwdin's projections of the states", "program": "our DFT code", "known_error": "In our tests on 61 crystals, our DFT code and VASP agreed within 0.05 eV on a centre and 1 point on a share nine times in ten, but another choice of orbitals often changes a share by 10 to 60% of itself, and typically moves a centre by 0.1 eV, or by 0.3 for an early metal's d and 0.7 for a metal's p."}, "notes": ["Our DFT code projects the states on free atoms' orbitals, made orthogonal by Löwdin's method, and our own script averages over energy, so counts and shares are approximate.", "A shell's centre is the mean energy of the middle 80% of its filled states, over all its element's atoms, and its marks are the means around their 10% and 90% points. Its count includes its share of the bonds, so a formally empty shell has one too.", "Energies are from the Fermi level, and states are counted down to −12 eV, or −17 for La 5d. A shell may have gaps between its marks, so its centre is a mean and needn't be a level. Weight in a distant band can pull a mark far out, and the centre too.", "Densities of states are of both spins, and are converged to about 5%, except beside narrow peaks and in dips. Those at the Fermi level are averaged over about 0.1 eV, so beside a steep edge they take in its tail.", "The rest of the states lies in shells that aren't named, such as most elements' outer s, or in no orbital, as between the atoms. Most metals' empty p shells aren't projected on, so their neighbours' counts and shares take in part of that weight.", "The d shell of La is wide enough to take in part of the neighbours' states, so its weight in the filled states and at the Fermi level can be too high.", "The f shell of La is empty in the free atom, so its count is mixed in from other states, and its weight in the filled states and at the Fermi level depends much on the projection.", "These states are calculated without spin–orbit coupling, which would split Ir 5d."], "values": {"filled_shells": {"La 5d": {"electrons_per_atom": 2.1, "centre_eV": -2.38, "lower_mark_eV": -3.7, "upper_mark_eV": -0.5}, "La 4f": {"electrons_per_atom": 0.2, "centre_eV": -2.29, "lower_mark_eV": -3.3, "upper_mark_eV": -0.7}, "Rh 4d": {"electrons_per_atom": 8.4, "centre_eV": -2.35, "lower_mark_eV": -3.5, "upper_mark_eV": -1.6}, "Ir 5d": {"electrons_per_atom": 8.0, "centre_eV": -2.7, "lower_mark_eV": -3.5, "upper_mark_eV": -1.8}}, "states_at_the_fermi_level_per_eV_per_atom": 0.58, "mean_states_per_eV_per_atom_in_ranges_from_the_fermi_level": {"−1.5 to 0 eV": 0.45, "−0.3 to 0 eV": 0.47, "0 to 0.3 eV": 0.71, "0 to 1.5 eV": 1.05}, "shares_at_the_fermi_level_percent": {"La 5d": 61, "Ir 5d": 6, "La 4f": 6, "Rh 4d": 4, "the rest": 24}, "states_at_the_fermi_level_per_eV_per_atom_of_its_element": {"La 5d": 0.62, "La 4f": 0.056, "Rh 4d": 0.17, "Ir 5d": 0.12}}, "structure": {"cell": {"a": 14.473, "b": 4.359, "c": 7.399, "beta": 120.85}, "sites": [["La", "4i", 0.1368, 0, 0.799], ["La", "4i", 0.3753, 0, 0.7059], ["Rh", "2a", 0, 0, 0], ["Ir", "4i", 0.2408, 0, 0.2404]], "relaxed_in": "r²SCAN", "starting_structure": "a calculated one from the Alexandria database"}, "ground_state": {"method": "r²SCAN", "program": "our DFT code", "energy_above_hull_meV_per_atom": 11, "magnetic_order": "none"}, "notes_on_the_results": {"notes": ["Within 1.5 eV of the Fermi level the density of states, per eV and atom and averaged over about 0.1 eV, is highest (1.50) at +1.10 eV. Within 1.5 eV of the Fermi level it is lowest (0.28) at −1.40 eV."]}, "run_times": {"this_property": ["Our DFT code, r²SCAN single point with density of states (7 atoms, 486 k-points, 2,816-point k-mesh for the density of states): 47 s on 16 vCPUs (AMD EPYC)."]}}